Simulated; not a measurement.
{"layers_of": "OH", "formula": "HO", "series": "Only the coverage changes.", "face": "CoSi(100)", "about": "Part of a network of reactions for the thermal atomic layer deposition of CoSi on itself. The slab was cut from the crystal at rev-vdW-DF2's lattice (a = 4.419 Å), and is 7.5 Å thick, with its lowest 50% of atoms held and Co and Si outermost. In rev-vdW-DF2 it had the lowest surface energy, by only 1 to 3%, of 29 endings of 6 low-index faces that aren't polar, each in its smallest cell, at chemical potentials midway between those of the film's equilibria with its two neighbouring solids. In rev-vdW-DF2's tests of this slab with Cl, CO and an adatom, a finer k-mesh than the energies' moved an energy of adsorption by up to 0.008 eV (0.5%), a wider cell (where the site was the same) by 0.005 eV (0.3%), and more held layers by 0.01 eV (0.7%), where the percentages are of those energies' mean size. The clean slab has no moment in rev-vdW-DF2, but r²SCAN+rVV10 has a magnetic state that is 20 meV an atom lower, which isn't used.", "method": "Plane-wave PAW DFT in our DFT code. rev-vdW-DF2 made the structures and vibrations, from starts that learned potentials proposed, and r²SCAN+rVV10, optB88-vdW and RPBE are single points on those structures. optB88-vdW is close kin to rev-vdW-DF2, so their agreement shows little. RPBE has no dispersion, so it binds large fragments too weakly, to the slab and to each other. A star marks what is adsorbed. Energies are electronic, with no zero-point energy unless they say so. PET-MAD ran with D3 dispersion. The slab is Co48Si48, with its lowest 48 atoms held, in a cell of 1.17 nm² by 25 Å, with a dipole correction. Its k-mesh is 2×2 shifted for structures and 3×3 for energies, which are extrapolated from a Gaussian smearing of 0.2 eV. Each energy had a search for lower electronic states. rev-vdW-DF2's also tested for a magnet, and the other methods have spin only where it found one. Each layer is the lowest that was found with every copy whole and touching the slab, and with no atom of the slab over about 1.8 Å from its site. It has to repeat with the cell, so an order that doesn't fit is missed. Copies may not come within bonding distance, of about 1.25 single bonds, except by metal, Si or B atoms, or as bare P. Nothing here tests a layer against breaking up, or against a compound of the film.", "known_errors": ["Against 9 binding energies of H, O and small molecules on Ru, Rh and Ir, derived from measurements, the mean absolute error was 0.33 eV (29% of the mean size) in rev-vdW-DF2, 0.49 (43%) in r²SCAN+rVV10, 0.33 (29%) in optB88-vdW and 0.29 (25%) in RPBE. In rev-vdW-DF2, all of them were too strong. RPBE's error is mostly that of NH₃ and two alkanes, which it binds too weakly or not at all. In rev-vdW-DF2, 7 differences between them of over 0.2 eV (0.61 on average) were 25% off, and 100% had the right sign. So rev-vdW-DF2 missed our pass mark (0.2 eV and 25%, with differences under 50% off and 85% right in sign). Trends between faces are barely tested. No measured case had a halogen, a precursor or a large ligand, or was on Mo or a compound.", "Against the 7 densest layers seen in vacuum on Ru and Rh, the mean absolute error was 0.10 of a layer (17% of the mean size) in rev-vdW-DF2, 0.14 (23%) in r²SCAN+rVV10, 0.10 (17%) in optB88-vdW and 0.08 (14%) in RPBE. Ours end where one more molecule binds by under 30 kT, partly at assumed temperatures, and Cl's and Br's were 56% and 31% too dense in rev-vdW-DF2, though slow sticking may limit the measured ones. Against 2 measured falls of binding with coverage on Ru, the mean absolute error was 0.18 eV (41% of the mean size) in rev-vdW-DF2, 0.15 (34%) in r²SCAN+rVV10, 0.18 (40%) in optB88-vdW and 0.07 (16%) in RPBE. So rev-vdW-DF2 met our pass mark (20% in the layers, and 0.2 eV and 50% in the falls). No measured case was of a large ligand, or on Mo or a compound.", "For 42 random fragments and faces, a search twice as long from another seed differed by 0.010 eV a copy on average over 216 counts (4% of their mean change with coverage), and 0.24 at worst, where no atom of the slab had moved by over 0.8 Å. Where one had, it was 0.037 eV a copy on average over 69 counts (11% of their mean change with coverage), and 0.23 at worst.", "In 54 random cases with no spin in the narrower cells, VASP's r²SCAN+rVV10 gave the changes in a copy's mean energy with coverage within 0.011 eV of this program's on average (2.4% of their mean size), and 0.05 eV at worst."], "search": "At each count the learned potential PET-MAD began 64 to 112 relaxations, of ordered and random arrangements and of changes to the lowest. Another learned potential also ranked the lowest, with short anneals. DFT relaxed up to 7 of each count, and a lower one may exist.", "reaction": "H2O(g) → OH* + 0.5 H2(g)", "how_to_read": "A further copy's energy is the mean for those added since the row before. Structures have z from the clean slab's highest atom. Distances between copies leave out H. Only the last listed copy vibrates, with everything else still, and it needn't be a typical one.", "clean_face_in_rev-vdW-DF2": {"sides_Å": [[12.5, 0.0], [-3.12, 9.37]], "repeats_of_its_smallest_cell": 6, "work_function_eV": 4.79, "highest_atoms_Å": "Si 7.82 3.70 -2.17; Si 10.94 0.57 -2.17; Si 1.57 3.70 -2.17; Si 4.69 0.57 -2.17; Si 4.69 6.82 -2.17; Si -1.56 6.82 -2.17; Co 5.61 4.66 -2.16; Co 8.74 1.54 -2.16; Co -0.64 4.66 -2.16; Co 2.48 1.54 -2.16; Co 2.48 7.79 -2.16; Co 8.73 7.79 -2.16; Co 4.73 2.49 -0.87; Co 4.74 8.74 -0.87; Co 10.98 2.49 -0.86; Co -1.52 8.74 -0.87; Co 1.61 5.62 -0.87; Co 7.86 5.61 -0.87; Si 6.86 1.55 -0.64; Si 6.86 7.79 -0.64; Si 0.61 1.55 -0.64; Si 0.61 7.80 -0.64; Si 3.73 4.67 -0.64; Si 9.98 4.67 -0.64; Si 6.35 4.07 0.00; Si 9.47 0.95 0.00; Si 0.10 4.08 0.00; Si 3.22 0.95 0.00; Si 3.22 7.20 0.00; Si 9.47 7.20 0.00; Co 8.46 3.07 -0.07; Co 8.46 9.32 -0.07; Co 2.21 3.08 -0.07; Co 2.21 9.33 -0.07; Co 5.34 6.20 -0.07; Co -0.91 6.20 -0.07"}, "layers": [{"copies": 1, "per_nm²": 0.9, "each_further_copy_eV": {"rev-vdW-DF2": -0.85, "r²SCAN+rVV10": -0.98, "optB88-vdW": -0.91, "RPBE": -0.54, "range": "0.44 eV, 54% of their mean size (0.13 eV without RPBE)", "signs": "agree"}, "in_rev-vdW-DF2": {"copies_by_their_bonds": {"O to 1 Co and 1 Si": 1}, "bonds_to_the_slab_Å": {"O–Co": "2.16", "O–Si": "1.74"}, "mean_bader_charge_e": -0.77, "work_function_eV": 4.69, "moment_of_the_cell_μB": 0.28, "largest_move_of_a_slab_atom_Å": 0.12, "the_last_copy's_wavenumbers_cm-1": "168 191 519 594 803 3596", "structure_Å": "O -0.49 4.75 1.50; H -1.29 4.32 1.86"}}, {"copies": 4, "per_nm²": 3.4, "each_further_copy_eV": {"rev-vdW-DF2": -0.83, "r²SCAN+rVV10": -0.95, "optB88-vdW": -0.88, "RPBE": -0.47, "range": "0.48 eV, 61% of their mean size (0.12 eV without RPBE)", "signs": "agree"}, "mean_of_all_copies_eV": {"rev-vdW-DF2": -0.84, "r²SCAN+rVV10": -0.96, "optB88-vdW": -0.89, "RPBE": -0.49}, "in_rev-vdW-DF2": {"copies_by_their_bonds": {"O to 1 Si": 2, "O to 1 Co and 1 Si": 2}, "bonds_to_the_slab_Å": {"O–Co": "2.19", "O–Si": "1.74"}, "to_the_nearest_other_copy_Å": "4.36", "mean_bader_charge_e": -0.77, "work_function_eV": 4.56, "moment_of_the_cell_μB": 0.59, "largest_move_of_a_slab_atom_Å": 0.12, "the_last_copy_is_bonded": "O to 1 Si", "the_last_copy's_wavenumbers_cm-1": "136 166 524 570 799 3595", "structure_Å": "O -0.45 4.71 1.55; H -1.27 4.30 1.89; O 8.85 7.83 1.52; H 8.03 7.40 1.84; O 2.60 7.83 1.52; H 1.78 7.40 1.84; O 5.80 4.71 1.55; H 4.98 4.30 1.89"}}, {"copies": 6, "per_nm²": 5.1, "each_further_copy_eV": {"rev-vdW-DF2": -0.74, "r²SCAN+rVV10": -0.86, "optB88-vdW": -0.8, "RPBE": -0.37, "range": "0.49 eV, 71% of their mean size (0.12 eV without RPBE)", "signs": "agree"}, "mean_of_all_copies_eV": {"rev-vdW-DF2": -0.8, "r²SCAN+rVV10": -0.93, "optB88-vdW": -0.86, "RPBE": -0.45}, "in_rev-vdW-DF2": {"copies_by_their_bonds": {"O to 1 Si": 6}, "bonds_to_the_slab_Å": {"O–Si": "1.74"}, "to_the_nearest_other_copy_Å": "4.41 to 4.42", "mean_bader_charge_e": -0.77, "work_function_eV": 4.6, "moment_of_the_cell_μB": 0.33, "largest_move_of_a_slab_atom_Å": 0.11, "the_last_copy's_wavenumbers_cm-1": "137 169 526 578 803 3590", "structure_Å": "O 2.63 7.82 1.55; H 1.80 7.41 1.87; O 2.63 1.57 1.55; H 1.80 1.16 1.87; O -0.49 4.69 1.55; H -1.32 4.29 1.87; O 8.88 7.81 1.56; H 8.06 7.40 1.87; O 8.88 1.56 1.55; H 8.05 1.16 1.87; O 5.76 4.69 1.55; H 4.93 4.28 1.87"}}, {"copies": 8, "per_nm²": 6.8, "mean_of_all_copies_eV": {"rev-vdW-DF2": -0.71, "r²SCAN+rVV10": -0.81, "optB88-vdW": -0.79, "RPBE": -0.33}, "in_rev-vdW-DF2": {"copies_by_their_bonds": {"O to 1 Si": 6, "O to 1 Co and 1 Si": 2}, "bonds_to_the_slab_Å": {"O–Co": "2.05 to 2.12", "O–Si": "1.66 to 1.74"}, "to_the_nearest_other_copy_Å": "2.53 to 3.82", "mean_bader_charge_e": -0.78, "work_function_eV": 4.55, "moment_of_the_cell_μB": 0.16, "largest_move_of_a_slab_atom_Å": 1.36, "the_last_copy_is_bonded": "O to 1 Si", "the_last_copy's_wavenumbers_cm-1": "136 244 262 656 928 3374", "structure_Å": "O 9.17 2.99 2.06; H 9.87 3.67 2.16; O 6.00 3.98 1.80; H 6.77 3.73 2.35; O 8.97 7.82 1.49; H 8.11 7.50 1.84; O -0.40 3.87 1.81; H 0.24 4.27 2.43; O 11.24 1.14 1.82; H 11.85 1.91 1.92; O 2.65 7.76 1.55; H 3.35 8.04 2.17; O 2.65 1.58 1.53; H 3.38 1.91 2.11; O 5.70 9.78 1.77; H 5.13 9.33 1.11"}}, {"copies": 10, "per_nm²": 8.5, "mean_of_all_copies_eV": {"rev-vdW-DF2": -0.66, "r²SCAN+rVV10": -0.76, "optB88-vdW": -0.76, "RPBE": -0.25}, "in_rev-vdW-DF2": {"copies_by_their_bonds": {"O to 1 Si": 6, "O to 1 Co and 1 Si": 4}, "bonds_to_the_slab_Å": {"O–Co": "2.04 to 2.20", "O–Si": "1.71 to 1.76"}, "to_the_nearest_other_copy_Å": "2.61 to 3.09", "mean_bader_charge_e": -0.78, "work_function_eV": 4.15, "largest_move_of_a_slab_atom_Å": 1.08, "the_last_copy_is_bonded": "O to 1 Si", "the_last_copy's_wavenumbers_cm-1": "235 241 400 575 873 3587", "structure_Å": "O 8.91 2.65 1.99; H 9.52 3.34 2.30; O 5.84 3.94 1.79; H 6.55 3.57 2.35; O 9.03 7.83 1.48; H 8.18 7.53 1.85; O -0.33 3.68 1.81; H 0.39 3.92 2.43; O 11.08 1.05 1.78; H 11.65 1.85 1.90; O -0.66 9.54 1.06; H -1.39 9.81 1.65; O 2.94 7.05 1.91; H 3.44 6.34 2.36; O 4.99 0.55 1.77; H 4.72 -0.22 2.32; O 3.10 2.53 1.96; H 3.81 3.18 2.13; O 5.57 9.53 1.14; H 4.81 9.69 1.74"}}, {"copies": 12, "per_nm²": 10.2, "mean_of_all_copies_eV": {"rev-vdW-DF2": -0.59, "r²SCAN+rVV10": -0.68, "optB88-vdW": -0.67, "RPBE": -0.13}, "in_rev-vdW-DF2": {"copies_by_their_bonds": {"O to 1 Co and 1 Si": 8, "O to 1 Si": 2, "O to 1 Co": 2}, "bonds_to_the_slab_Å": {"O–Co": "1.95 to 2.18", "O–Si": "1.66 to 1.78"}, "to_the_nearest_other_copy_Å": "2.53 to 2.83", "mean_bader_charge_e": -0.73, "work_function_eV": 4.38, "largest_move_of_a_slab_atom_Å": 1.04, "the_last_copy_is_bonded": "O to 1 Co and 1 Si", "the_last_copy's_wavenumbers_cm-1": "196 306 499 703 930 3477", "structure_Å": "O 11.53 3.07 1.03; H 10.67 3.44 1.42; O 2.94 6.97 1.86; H 3.84 6.74 2.24; O -0.67 9.53 0.88; H -1.25 9.42 1.66; O 8.44 6.12 1.02; H 8.75 5.19 1.43; O 9.49 8.37 1.67; H 8.81 8.15 2.33; O 9.05 3.76 1.71; H 8.41 3.47 2.39; O 4.84 0.60 1.80; H 5.53 1.21 2.13; O 2.88 2.49 1.93; H 3.49 3.19 2.24; O 5.46 6.23 1.91; H 6.26 6.74 2.14; O 5.98 3.71 1.85; H 5.77 4.67 2.15; O -0.06 5.42 1.76; H -0.71 5.19 2.45; O 10.25 0.54 1.47; H 10.66 1.36 1.82"}}, {"copies": 14, "per_nm²": 11.9, "mean_of_all_copies_eV": {"rev-vdW-DF2": -0.57, "r²SCAN+rVV10": -0.66, "optB88-vdW": -0.66, "RPBE": -0.12}, "in_rev-vdW-DF2": {"copies_by_their_bonds": {"O to 1 Si": 6, "O to 1 Co and 1 Si": 5, "O to 1 Co": 2, "O to 2 Co and 1 Si": 1}, "bonds_to_the_slab_Å": {"O–Co": "1.84 to 2.16", "O–Si": "1.63 to 1.84"}, "to_the_nearest_other_copy_Å": "2.45 to 2.83", "mean_bader_charge_e": -0.73, "work_function_eV": 4.68, "moment_of_the_cell_μB": 0.05, "largest_move_of_a_slab_atom_Å": 1.64, "the_last_copy_is_bonded": "O to 1 Si", "the_last_copy's_wavenumbers_cm-1": "178 299 731 984 1241 2502", "structure_Å": "O 4.16 1.20 0.77; H 4.46 1.72 1.55; O 9.15 7.00 1.76; H 10.05 6.83 2.18; O 2.74 6.90 1.76; H 1.92 7.36 2.04; O 6.10 3.49 1.80; H 5.81 4.32 2.28; O 10.35 0.50 1.30; H 10.54 1.40 1.62; O -0.36 3.52 1.80; H -1.31 3.74 2.00; O 9.52 4.22 1.31; H 9.03 4.99 1.71; O 8.27 1.81 1.59; H 7.43 2.12 2.01; O 3.28 4.17 1.26; H 2.93 4.96 1.74; O 5.56 6.02 1.90; H 5.23 6.84 2.33; O 5.15 8.71 2.57; H 5.69 8.95 3.35; O -0.78 6.42 1.92; H -0.33 5.69 2.37; O 1.93 1.80 1.62; H 1.05 1.87 2.03; O -0.19 8.84 2.35; H -0.40 7.83 2.27"}}, {"copies": 16, "per_nm²": 13.7, "mean_of_all_copies_eV": {"rev-vdW-DF2": -0.46, "r²SCAN+rVV10": -0.55, "optB88-vdW": -0.55, "RPBE": 0.02}, "in_rev-vdW-DF2": {"copies_by_their_bonds": {"O to 1 Si": 6, "O to 1 Co and 1 Si": 5, "O to 1 Co": 3, "O to 2 Co and 1 Si": 2}, "bonds_to_the_slab_Å": {"O–Co": "1.95 to 2.11", "O–Si": "1.62 to 1.84"}, "to_the_nearest_other_copy_Å": "2.46 to 2.78", "mean_bader_charge_e": -0.71, "work_function_eV": 4.88, "largest_move_of_a_slab_atom_Å": 1.35, "the_last_copy_is_bonded": "O to 1 Si", "the_last_copy's_wavenumbers_cm-1": "215 284 744 1068 1265 2135", "structure_Å": "O 4.06 1.30 0.65; H 4.45 1.67 1.47; O 12.18 0.15 1.98; H 11.37 0.18 2.52; O 9.37 6.88 1.83; H 9.25 7.76 2.29; O 5.91 0.07 1.96; H 5.05 -0.03 2.42; O 2.92 6.81 1.77; H 2.90 7.71 2.21; O 5.89 3.60 1.79; H 4.98 3.89 2.02; O 10.27 1.43 0.70; H 10.62 1.93 1.49; O -0.31 3.58 1.79; H -0.59 4.39 2.28; O 9.50 4.20 1.27; H 9.16 4.98 1.77; O 8.00 1.86 1.62; H 7.06 1.70 1.91; O 3.31 4.17 1.30; H 2.95 4.97 1.76; O 6.59 6.89 1.25; H 6.17 7.50 1.92; O 6.00 9.09 2.45; H 5.39 9.36 3.16; O -0.30 6.36 1.87; H 0.67 6.22 1.93; O 1.83 1.71 1.61; H 0.91 1.48 1.96; O -0.11 8.83 2.30; H -0.25 7.78 2.20"}}, {"copies": 18, "per_nm²": 15.4, "mean_of_all_copies_eV": {"rev-vdW-DF2": -0.3, "r²SCAN+rVV10": -0.42, "optB88-vdW": -0.38, "RPBE": 0.23}, "in_rev-vdW-DF2": {"copies_by_their_bonds": {"O to 1 Co and 1 Si": 11, "O to 1 Si": 4, "O to 2 Co": 1, "O to 2 Co and 1 Si": 1, "O to 1 Co": 1}, "bonds_to_the_slab_Å": {"O–Co": "1.95 to 2.21", "O–Si": "1.69 to 1.86"}, "to_the_nearest_other_copy_Å": "2.37 to 2.64", "mean_bader_charge_e": -0.73, "work_function_eV": 3.96, "moment_of_the_cell_μB": 1.15, "largest_move_of_a_slab_atom_Å": 1.27, "the_last_copy_is_bonded": "O to 1 Co and 1 Si", "the_last_copy's_wavenumbers_cm-1": "319 395 427 564 856 3558", "structure_Å": "O 9.05 8.29 2.00; H 9.55 9.12 2.18; O -1.48 6.55 1.83; H -1.72 5.85 2.46; O 7.67 3.60 1.77; H 7.42 2.76 2.23; O 5.48 5.24 1.94; H 4.57 4.92 2.18; O 10.24 2.84 1.02; H 10.51 3.63 1.51; O 9.98 0.51 1.39; H 10.24 1.52 1.55; O -0.69 9.03 1.04; H -0.40 8.26 1.58; O 5.30 2.95 0.98; H 4.50 3.19 1.51; O 7.54 0.83 2.17; H 8.06 0.54 2.95; O -0.01 3.95 1.85; H 0.91 4.12 2.19; O 0.71 6.74 0.43; H 1.36 6.84 1.22; O 2.77 7.11 1.76; H 2.53 8.02 2.09; O 2.69 4.36 1.81; H 2.62 5.33 1.78; O 0.38 1.33 1.38; H -0.01 2.17 1.75; O 4.88 0.23 1.74; H 5.58 0.84 2.04; O 2.92 1.99 1.64; H 2.04 1.66 1.96; O 8.56 6.07 0.99; H 7.74 6.56 1.38; O 6.57 7.37 1.12; H 6.35 8.10 1.73"}}], "denser_layers": "With 19 copies PET-MAD's relaxations left no such layer: two copies came within bonding distance (32 starts). DFT didn't try that count. So the last row is where the search ended, and a real layer may saturate before or after it.", "unevenness": "In rev-vdW-DF2 these counts lie above patches of a thinner and a denser layer: 12 (0.27 eV a cell). Either the copies gather into islands, or the denser layer rebuilds the face, or the cell or the search missed a lower arrangement.", "lower_structures": ["In rev-vdW-DF2, with 12 in the cell, a start in which one of the slab's atoms left its site ended 0.79 eV a cell lower, so that layer is at best metastable.", "In rev-vdW-DF2, with 14 in the cell, a start in which one of the slab's atoms left its site ended 0.36 eV a cell lower, so that layer is at best metastable.", "In rev-vdW-DF2, with 18 in the cell, a start in which two copies came within bonding distance ended 2.85 eV a cell lower, so that layer is at best metastable."], "whether_the_methods_agree_on_further_copies": {"margin_eV": 0.05, "on_each_member's_sign": {"agree": 3, "disagree": 0}, "on_each_pair's_order": {"agree": 2, "disagree": 0, "too_close_to_tell": 1}}, "doubts": ["Some of these results are doubtful; see the notes after them."], "notes_on_the_results": {"doubts": ["The layer of 1 has a moment, but r²SCAN+rVV10 would make the whole slab a magnet. So that method ran without spin, and its energy includes rev-vdW-DF2's change with spin, of -0.00 eV.", "The layer of 4 has a moment, but r²SCAN+rVV10 would make the whole slab a magnet. So that method ran without spin, and its energy includes rev-vdW-DF2's change with spin, of -0.02 eV.", "The layer of 6 has a moment, but r²SCAN+rVV10 would make the whole slab a magnet. So that method ran without spin, and its energy includes rev-vdW-DF2's change with spin, of -0.01 eV.", "The layer of 8 has a moment, but r²SCAN+rVV10 would make the whole slab a magnet. So that method ran without spin, and its energy includes rev-vdW-DF2's change with spin, of -0.00 eV.", "The layer of 14 has a moment, but r²SCAN+rVV10 would make the whole slab a magnet. So that method ran without spin, and its energy includes rev-vdW-DF2's change with spin, of -0.01 eV.", "The layer of 18 has a moment, but r²SCAN+rVV10 would make the whole slab a magnet. So that method ran without spin, and its energy includes rev-vdW-DF2's change with spin, of -0.04 eV.", "With 8, 10, 12, 14, 16, 18 in the cell, atoms of the slab move by up to 1.6 Å, which the listed structures don't show. So those energies include a lifting of atoms or a rebuilding of the face, which wasn't searched for itself. They can lie several eV a cell above the lowest, so no further copy's energy is listed between such a row and the next."]}, "run_times": ["a search for a fragment's layers with the learned potential PET-MAD (144 atoms): 7,772 s on 16 vCPUs (AMD EPYC).", "anneals by molecular dynamics, and relaxations with a learned potential, and not DFT, 9 runs (98 to 132 atoms): 37 to 107 s each on one shared H100.", "relaxations with a learned potential, and not DFT, 9 runs (98 to 132 atoms): 1 to 5 s each on one shared H100.", "rev-vdW-DF2 relaxation of a slab in our DFT code, 42 runs (96 to 132 atoms): 26 to 700 s each on 16 vCPUs (AMD EPYC, Intel Xeon).", "rev-vdW-DF2 single point on a slab in our DFT code, with a search for lower electronic states, 17 runs (96 to 132 atoms): 18 to 2,519 s each on 16 vCPUs (AMD EPYC).", "r²SCAN+rVV10 single point on a slab in our DFT code, with a search for lower electronic states, 10 runs (96 to 132 atoms): 173 to 268 s each on 16 vCPUs (AMD EPYC).", "optB88-vdW single point on a slab in our DFT code, with a search for lower electronic states, 5 runs (96 to 128 atoms): 42 to 2,622 s each on 16 vCPUs (AMD EPYC).", "RPBE single point on a slab in our DFT code, with a search for lower electronic states, 5 runs (96 to 128 atoms): 36 to 1,076 s each on 16 vCPUs (AMD EPYC).", "rev-vdW-DF2 force constants of an adsorbate by finite differences in our DFT code, 9 runs (98 to 132 atoms): 245 to 349 s each on 16 vCPUs (AMD EPYC).", "optB88-vdW single point on a slab in our DFT code, with a search for lower electronic states, 5 runs (104 to 132 atoms): 564 to 948 s each on 32 vCPUs (AMD EPYC, Intel Xeon).", "RPBE single point on a slab in our DFT code, with a search for lower electronic states, 5 runs (104 to 132 atoms): 437 to 835 s each on 32 vCPUs (AMD EPYC)."]}